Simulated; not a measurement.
{"formula": "TiVMoO6", "space_group": "P4_2nm", "property": "Bader charges", "method": {"name": "r²SCAN+U (U = 1.4 eV on Ti, 1 eV on V and 2.7 eV on Mo), with Bader's analysis of the density", "program": "our DFT code", "known_error": "In our tests on over 100 crystals, our DFT code's and VASP's mean charges of an element differed by 0.01 e in the median, and by about 0.3 e at most, in perchlorates, where our DFT code's match a calculation with all the electrons."}, "notes": ["A Bader charge is not an oxidation state: in a salt it's usually smaller, and in an alloy it also counts how the atoms share the space.", "Our own script averages the atoms' charges, and gives any maximum of the density on a bond between two like atoms of a non-metal or metalloid to those atoms.", "The remaining notes are on the crystal's structure and ground state.", "The gap in r²SCAN+U may be too narrow, but a U on Mo or W can also open a gap in a crystal that is really a metal.", "r²SCAN+U can choose the wrong magnetic order, or give one to a crystal that really has none."], "values": {"mean_charges_e": {"Ti": 2.41, "V": 2.03, "Mo": 2.67, "O": -1.19}, "mean_basin_volumes_Å3": {"Ti": 6.9, "V": 7.7, "Mo": 9.4, "O": 12.0}}, "structure": {"cell": {"a": 4.593, "c": 9.11}, "sites": [["Ti", "2a", 0, 0, 0], ["V", "2a", 0, 0, 0.3391], ["Mo", "2a", 0, 0, 0.6692], ["O", "4c", 0.1965, 0.1965, 0.8437], ["O", "4c", 0.2014, 0.2014, 0.5073], ["O", "4c", 0.2053, 0.2053, 0.1731]], "relaxed_in": "r²SCAN+U (U = 1.4 eV on Ti, 1 eV on V and 2.7 eV on Mo)", "starting_structure": "a calculated one from the Alexandria database"}, "ground_state": {"method": "r²SCAN+U", "program": "our DFT code", "energy_above_hull_meV_per_atom": 29, "magnetic_order": "antiferromagnetic"}, "run_times": {"this_property": ["Our DFT code, r²SCAN+U single point with Bader charges (18 atoms, 192 k-points, spin-polarised): 44 s on 16 vCPUs (AMD EPYC)."]}}